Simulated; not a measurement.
{"formula": "La8Ag2Al", "space_group": "C2/m", "property": "Bader charges", "method": {"name": "r²SCAN, with Bader's analysis of the density", "program": "our DFT code", "known_error": "In our tests on over 100 crystals, our DFT code's and VASP's mean charges of an element differed by 0.01 e in the median, and by about 0.3 e at most, in perchlorates, where our DFT code's match a calculation with all the electrons."}, "notes": ["Sites are numbered by element in the order of the structure's list, and are given only where an element's atoms differ by 0.05 e or more.", "A Bader charge is not an oxidation state: in a salt it's usually smaller, and in an alloy it also counts how the atoms share the space.", "Our own script averages the atoms' charges, and gives any maximum of the density on a bond between two like atoms of a non-metal or metalloid to those atoms.", "Electrons between the atoms, as in an electride, count as an atom's unless the density has a maximum there."], "structure": {"cell": {"a": 18.948, "b": 5.272, "c": 7.566, "beta": 111.38}, "sites": [["La", "4i", 0.0857, 0, 0.4632], ["La", "4i", 0.1712, 0, 0.9875], ["La", "4i", 0.3094, 0, 0.6821], ["La", "4i", 0.4779, 0, 0.2285], ["Ag", "4i", 0.3251, 0, 0.2931], ["Al", "2a", 0, 0, 0]], "relaxed_in": "r²SCAN", "starting_structure": "a calculated one from the Alexandria database"}, "values": {"mean_charges_e": {"La": 0.68, "Ag": -1.81, "Al": -1.82}, "charges_of_unlike_sites_e": {"La1": 0.42, "La2": 0.87, "La3": 0.71, "La4": 0.71}, "mean_basin_volumes_Å3": {"La": 30.6, "Ag": 34.7, "Al": 37.6}}, "ground_state": {"method": "r²SCAN", "program": "our DFT code", "energy_above_hull_meV_per_atom": 24, "magnetic_order": "none"}, "run_times": {"this_property": ["Our DFT code, r²SCAN single point with Bader charges (11 atoms, 315 k-points): 24 s on 16 vCPUs (AMD EPYC)."]}}